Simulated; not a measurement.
{"formula": "Tl2MnPdBr6", "space_group": "C2/m", "property": "relaxed structure and formation energy", "method": {"name": "r²SCAN+U+rVV10 (U = 1.7 eV on Mn)", "program": "our DFT code", "known_error": "On oxides and halides with a U in our tests, it missed measured formation enthalpies by 0.03 eV per atom and volumes by 2% on average. Its competing phases and elements may have used any of our builds. Put on one zero, their energies agreed within 0.13 meV per atom in nine of ten, but about one magnetic run in fifty ended in another state."}, "notes": ["A learned potential took the relaxation's first steps, and DFT finished it. No distortion of lower symmetry was looked for, except any that an order of spins or orbitals brings, so the crystal may be unstable against one.", "The values with spin–orbit coupling rest on a further run, with no atom moved and the spins started along c. All the others leave it out. In our tests on six compounds, our DFT code and VASP differed by 0.01 eV per atom on average in the coupling's effect on the formation energy.", "The hull is built from a list of measured and predicted phases of these elements, in the same method. Most of those were relaxed by a learned potential and then loosely by DFT, which in a few left the potential's cell as it was.", "The energies of the metals with a U, and of O₂, F₂ and Cl₂, each have a shift that is fitted to measured formation enthalpies.", "A label such as Br1 counts that element's sites, in the structure's order.", "Our list of phases has no other structure of this formula, so none was compared.", "Its gap is called direct or indirect in the zone of the magnetic cell, which is twice as large as the crystal's primitive cell and folds its bands.", "In our tests on five chlorides and bromides, the gap in r²SCAN with a U was up to 1.5 eV too narrow.", "r²SCAN+U+rVV10 can choose the wrong magnetic order, or give one to a crystal that really has none."], "structure": {"cell": {"a": 13.721, "b": 7.171, "c": 5.791, "beta": 96.07}, "sites": [["Tl", "4i", 0.3075, 0, 0.78], ["Mn", "2a", 0, 0, 0], ["Pd", "2d", 0, 0.5, 0.5], ["Br", "4i", 0.1717, 0, 0.2314], ["Br", "8j", 0.0842, 0.2628, 0.7509]], "relaxed_in": "r²SCAN+U+rVV10 (U = 1.7 eV on Mn)", "before_relaxation": {"source": "a calculated one from the Alexandria database", "space_group": "P-1", "cell": {"a": 6.016, "b": 7.279, "c": 7.857, "alpha": 62.92, "beta": 84.32, "gamma": 89.71}, "sites": [["Tl", "2i", 0.1987, 0.6932, 0.625], ["Mn", "1a", 0, 0, 0], ["Pd", "1e", 0.5, 0.5, 0], ["Br", "2i", 0.2156, 0.1591, 0.667], ["Br", "2i", 0.2456, 0.6561, 0.1618], ["Br", "2i", 0.2507, 0.1837, 0.1566]]}}, "values": {"formation_energy_eV_per_atom": -0.867, "energy_above_hull_meV_per_atom": 27, "band_gap_eV": 1.23, "gap_is_direct": false, "least_direct_gap_eV": 1.25, "density_g_per_cm3": 6.15, "volume_Å3_per_atom": 28.33, "magnetic_order": "antiferromagnetic", "kind_of_order_is_decided_in_this_method": true, "net_moment_μB_per_formula_unit": 0.0, "formation_energy_with_spin_orbit_eV_per_atom": -0.829, "band_gap_with_spin_orbit_eV": 1.21, "dimensions_of_bonding": 3, "is_polar": false, "nearest_neighbours_Å": {"Pd–Br": 2.45, "Mn–Br": 2.58, "Tl–Pd": 3.24}, "neighbours": {"Tl": "1 Pd at 3.24 Å and 8 Br at 3.37 to 3.60 Å [2 more Br at 3.94 Å]", "Mn": "6 Br (2 at 2.58 and 4 at 2.70 Å) [MnBr₆ octahedron, angles 82 to 98°]", "Pd": "4 Br at 2.45 Å and 2 Tl at 3.24 Å [PdBr₄ square]", "Br1": "1 Mn at 2.58 Å and 4 Tl (1 at 3.37, 1 at 3.51 and 2 at 3.60 Å)", "Br2": "1 Pd at 2.45 Å, 1 Mn at 2.70 Å (Pd–Br–Mn 127°) and 1 Tl at 3.41 Å"}, "lowest_mixture_of_other_formulas": [{"formula": "TlMnBr3", "space_group": "Pnma", "share_of_atoms": 0.5, "formation_energy_eV_per_atom": -1.159, "structure_is_by_analogy": true}, {"formula": "Tl3PdBr5", "space_group": "Pbca", "share_of_atoms": 0.3, "formation_energy_eV_per_atom": -0.781, "structure_is_from": "the Materials Project"}, {"formula": "PdBr2", "space_group": "P2_1/c", "share_of_atoms": 0.2, "formation_energy_eV_per_atom": -0.4, "structure_is_by_analogy": true}], "energy_above_that_mixture_meV_per_atom": 27}, "notes_on_the_results": {"notes": ["The crystal's relaxation began in space group P-1 with 10 atoms in the primitive cell, and ended within 0.03 Å of the higher symmetry of space group C2/m.", "Through its 8 Br, Tl shares faces with 2 Tl and 1 Mn, edges with 2 Tl, 2 Mn and 1 Pd, and corners with 4 Tl, 1 Mn and 2 Pd. Through its 6 Br, Mn shares faces with 2 Tl, edges with 4 Tl, and corners with 2 Tl and 4 Pd. Through its 4 Br, Pd shares edges with 2 Tl, and corners with 4 Tl and 4 Mn.", "The formation energy is relative to hcp Tl, Mn's fitted energy, fcc Pd (ferromagnetic in r²SCAN+rVV10, unlike the real metal; the moments lower that metal by about 10 meV per Pd atom) and solid Br₂.", "Occupations of the d shells' natural orbitals, out of 1 for each spin, with U = 1.7 eV on Mn: Mn, majority 1.00 × 3, 0.99 × 2 and minority 0.12, 0.09, 0.03 × 2, 0.02."]}, "run_times": {"relaxation_and_ground_state": ["The learned potential PET-OMat, first guess at the structure, which DFT may not use (10 atoms): 8 s on 4 vCPUs (Intel Xeon).", "Our DFT code, r²SCAN+U+rVV10 single point, 11 runs (spin-polarised): from 5 s (10 atoms, 36 k-points, light settings) to 14 s (20 atoms, 18 k-points, light settings) on 16 vCPUs, summing to 1.7 min.", "Our DFT code, r²SCAN+U+rVV10 relaxation, 5 runs (spin-polarised): from 24 s (10 atoms, 160 k-points, 2 steps) to 72 s (20 atoms, 18 k-points, 8 steps) on 16 vCPUs (Intel Xeon), summing to 3.7 min.", "Our DFT code, r²SCAN+U+rVV10 single point with band energies, 4 runs (20 atoms, spin-polarised): from 23 s (12 k-points, bands at 17 k-points) to 70 s (80 k-points, bands at 75 k-points) on 16 vCPUs (Intel Xeon), summing to 3.5 min.", "Our DFT code, r²SCAN+U+rVV10+SOC single point with band energies (20 atoms, 12 k-points, bands at 17 k-points): 83 s on 16 vCPUs (Intel Xeon).", "Together these used 2.7 vCPU-hours."]}}